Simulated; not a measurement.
{"formula": "Na(C2H5O2N)(NO3)", "space_group": "Cc", "property": "Bader charges", "method": {"name": "r²SCAN, with Bader's analysis of the density", "program": "our DFT code", "known_error": "In our tests on over 100 crystals, our DFT code's and VASP's mean charges of an element differed by 0.01 e in the median, and by about 0.3 e at most, in perchlorates, where our DFT code's match a calculation with all the electrons."}, "notes": ["Sites are numbered by element in the order of the structure's list, and are given only where an element's atoms differ by 0.05 e or more.", "A Bader charge is not an oxidation state: in a salt it's usually smaller, and in an alloy it also counts how the atoms share the space.", "Our own script averages the atoms' charges, and gives any maximum of the density on a bond between two like atoms of a non-metal or metalloid to those atoms.", "The remaining notes are on the crystal's structure and ground state.", "The gap in r²SCAN is typically 20 to 30% too narrow, by our tests."], "structure": {"cell": {"a": 14.257, "b": 5.23, "c": 9.041, "beta": 119.05}, "sites": [["Na", "4a", 0, 0.2454, 0], ["C", "4a", 0.2216, 0.3073, 0.7894], ["C", "4a", 0.2416, 0.4084, 0.2853], ["O", "4a", 0.0083, 0.0333, 0.277], ["O", "4a", 0.1835, 0.2959, 0.1479], ["O", "4a", 0.3158, 0.3088, 0.4169], ["O", "4a", 0.4831, 0.2378, 0.9551], ["O", "4a", 0.4901, 0.0542, 0.7456], ["N", "4a", 0.2855, 0.1978, 0.9607], ["N", "4a", 0.4938, 0.2529, 0.8253], ["H", "4a", 0.1369, 0.271, 0.7438], ["H", "4a", 0.2436, 0.2099, 0.7039], ["H", "4a", 0.2473, 0.2233, 0.0324], ["H", "4a", 0.2989, 0.0034, 0.9513], ["H", "4a", 0.3584, 0.2875, 1.0208]], "relaxed_in": "r²SCAN", "starting_structure": "a measured one from the Crystallography Open Database"}, "values": {"mean_charges_e": {"Na": 0.91, "C": 1.02, "O": -0.88, "N": -0.15, "H": 0.35}, "charges_of_unlike_sites_e": {"C1": 0.28, "C2": 1.77, "O1": -0.59, "O2": -1.31, "O3": -1.3, "O4": -0.61, "O5": -0.59, "N1": -1.17, "N2": 0.87, "H1": 0.13, "H2": 0.08, "H3": 0.51, "H4": 0.53, "H5": 0.49}, "mean_basin_volumes_Å3": {"Na": 8.7, "C": 6.7, "O": 16.9, "N": 9.7, "H": 3.9}}, "ground_state": {"method": "r²SCAN", "program": "our DFT code", "energy_above_hull_meV_per_atom": 343, "magnetic_order": "none"}, "run_times": {"this_property": ["Our DFT code, r²SCAN single point with Bader charges (30 atoms, 144 k-points): 14 s on 16 vCPUs (AMD EPYC)."]}}